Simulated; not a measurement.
{"formula": "Zr2Ir3Si5", "space_group": "Ibam", "property": "Mössbauer parameters", "of": {"nucleus": "193Ir"}, "method": {"name": "r²SCAN", "program": "dft", "known_error": "These runs use's own PAW data, which differ from the ground state's."}, "notes": ["Spin–orbit coupling is left out, which can move the gradients at and beside Ir. In our tests it moved some heavy elements' by next to nothing, and Bi's in Bi₂Se₃ by over half."], "structure": {"cell": {"a": 9.942, "b": 10.929, "c": 5.774}, "sites": [["Zr", "8j", 0.219, 0.3661, 0], ["Ir", "4a", 0, 0, 0.25], ["Ir", "8j", 0.1174, 0.6393, 0], ["Si", "4b", 0.5, 0, 0.25], ["Si", "8g", 0, 0.2284, 0.25], ["Si", "8j", 0.1562, 0.1057, 0]], "relaxed_in": "r²SCAN", "starting_structure": "a calculated one from the Alexandria database"}, "values": {"sites": {"Ir1": {"isomer_shift_mm_per_s": -0.1, "quadrupole_splitting_mm_per_s": 3.07, "Vzz_1e21_V_per_m2": 19.9, "asymmetry": 0.08, "Vzz_axis": "along c"}, "Ir2": {"isomer_shift_mm_per_s": 1.02, "quadrupole_splitting_mm_per_s": -1.1, "Vzz_1e21_V_per_m2": -6.66, "asymmetry": 0.69, "Vzz_axis": "at 58° to its shortest bond (to Si)"}}, "mean_isomer_shift_mm_per_s": 0.64}, "ground_state": {"method": "r²SCAN", "program": "dft", "energy_above_hull_meV_per_atom": 4, "magnetic_order": "none"}, "notes_on_the_results": {"notes": ["The parameters are for atoms at rest. Velocities are for the γ ray of 73 keV. The splitting has the sign of eQVzz, for the ground level's tabulated quadrupole moment Q of +751 mb (Stone, IAEA, INDC(NDS)-0833, 2021). A site's number counts its element's sites in the structure's order.", "By Löwdin's projections in the DFT code, Ir1's d orbitals hold 8.10 electrons, and dxy + dx²−y² − (dxz + dyz)/2 − dz² is +0.09, with z along the axis of Vzz; Ir2's d orbitals hold 8.13 electrons, and dxy + dx²−y² − (dxz + dyz)/2 − dz² is +0.02, with z along the axis of Vzz. These counts move charge from anions to cations, so they compare only between sites with like neighbours, and to about 0.03 electron. A positive imbalance makes Vzz more positive, but uneven p orbitals, which aren't counted, often outweigh it.", "The isomer shift is against Ir metal, from the density at the nucleus by a straight line that is fitted to the measured shifts of 7 sites. So few sites make the known error itself unsure, and five of them are complex ions, which we calculated in salts of our own choice."]}, "run_times": {"this_property": ["r²SCAN single point with electric field gradients (20 atoms, 576 k-points): 3.0 min on 4 vCPUs (Intel Xeon).", "r²SCAN single point with electric field gradients on a coarser k-mesh as a check (20 atoms, 320 k-points): 99 s on 4 vCPUs (Intel Xeon).", "r²SCAN single point (20 atoms, 320 k-points): 23 s on 16 vCPUs (AMD EPYC).", "Together these used 25 vCPU-minutes."]}}